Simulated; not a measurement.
{"formula": "CdIrCl6", "space_group": "C2", "property": "orbital make-up of the electronic states", "method": {"name": "r²SCAN+rVV10, with Löwdin's projections of the states", "program": "our DFT code", "known_error": "In our tests on 61 crystals, our DFT code and VASP agreed within 0.05 eV on a centre and 1 point on a share nine times in ten, but another choice of orbitals often changes a share by 10 to 60% of itself, and typically moves a centre by 0.1 eV, or by 0.3 for an early metal's d and 0.7 for a metal's p."}, "notes": ["Our DFT code projects the states on free atoms' orbitals, made orthogonal by Löwdin's method, and our own script averages over energy, so counts and shares are approximate.", "A shell's centre is the mean energy of the middle 80% of its filled states, over all its element's atoms, and its marks are the means around their 10% and 90% points. Its count includes its share of the bonds, so a formally empty shell has one too.", "In our tests against measurement (in arXiv:1505.05245 and arXiv:2007.11150), r²SCAN put the d states of Zn and Cd 1.6 to 3.2 eV too high.", "Energies are from the Fermi level, and states are counted down to −12 eV, or −17 for Cd 4d and Cl 3p. A shell may have gaps between its marks, so its centre is a mean and needn't be a level. Weight in a distant band can pull a mark far out, and the centre too.", "Densities of states are of both spins, and are converged to about 5%, except beside narrow peaks and in dips. Those at the Fermi level are averaged over about 0.1 eV, so beside a steep edge they take in its tail.", "The rest of the states lies in shells that aren't named, such as most elements' outer s, or in no orbital, as between the atoms. Most metals' empty p shells aren't projected on, so their neighbours' counts and shares take in part of that weight.", "These states are calculated without spin–orbit coupling, which would split Ir 5d.", "The remaining notes are on the crystal's structure and ground state.", "The ground state's two gaps alone don't show whether spin–orbit coupling has inverted the bands.", "Without a U, r²SCAN+rVV10 can turn an insulating oxide or halide with moments into a metal.", "The magnetic orders were compared without spin–orbit coupling, which is strong on Ir, and can change which is lowest.", "r²SCAN+rVV10 can give a metal moments that are too large, or that the real one lacks, and can choose the wrong order."], "caution": "The crystal's structure or ground state is in some doubt; see the notes after the results.", "structure": {"cell": {"a": 6.331, "b": 11.017, "c": 5.978, "beta": 110.72}, "sites": [["Cd", "2a", 0, 0, 0], ["Ir", "2a", 0, 0.3306, 0], ["Cl", "4c", 0.2229, 0.3292, 0.7652], ["Cl", "4c", 0.2293, 0.1823, 0.2458], ["Cl", "4c", 0.2273, 0.4806, 0.2436]], "relaxed_in": "r²SCAN+rVV10", "starting_structure": "a guess, made by putting other elements into another crystal's structure, and relaxing or resizing it with learned potentials"}, "values": {"filled_shells": {"Cd 4d": {"electrons_per_atom": 10.0, "centre_eV": -7.4, "lower_mark_eV": -7.6, "upper_mark_eV": -6.7}, "Ir 5d": {"electrons_per_atom": 7.1, "centre_eV": -3.01, "lower_mark_eV": -5.2, "upper_mark_eV": -0.2}, "Cl 3p": {"electrons_per_atom": 5.4, "centre_eV": -2.7, "lower_mark_eV": -5.1, "upper_mark_eV": -0.9}}, "states_at_the_fermi_level_per_eV_per_atom": 0.56, "mean_states_per_eV_per_atom_in_ranges_from_the_fermi_level": {"−1.5 to 0 eV": 0.93, "−0.3 to 0 eV": 0.81, "0 to 0.3 eV": 0.38, "0 to 1.5 eV": 0.084}, "shares_at_the_fermi_level_percent": {"Ir 5d": 54, "Cl 3p": 45, "the rest": 1}, "states_at_the_fermi_level_per_eV_per_atom_of_its_element": {"Cd 4d": 0.017, "Ir 5d": 2.4, "Cl 3p": 0.33}}, "ground_state": {"method": "r²SCAN+rVV10", "program": "our DFT code", "energy_above_hull_meV_per_atom": 0, "magnetic_order": "ferromagnetic", "kind_of_order_is_decided_in_this_method": false}, "notes_on_the_results": {"notes": ["Within 1.5 eV of the Fermi level the density of states, per eV and atom and averaged over about 0.1 eV, is highest (1.61) at −1.15 eV. It stays above half of that from −2.48 to −0.98 eV, which reaches beyond those 1.5 eV. Within 1.5 eV of the Fermi level it is lowest (0.000) at +1.40 eV.", "The remaining notes are on the crystal's structure and ground state.", "The magnetic order is undecided, since the lowest states are too close to rank with confidence.", "Spin–orbit coupling takes the ground state's largest spin moment from 0.48 to 0.33 μB."]}, "run_times": {"this_property": ["Our DFT code, r²SCAN+rVV10 single point with density of states (8 atoms, 7×7×7 k-mesh, 2,028-point k-mesh for the density of states, spin-polarised): 1.8 min on 16 vCPUs (AMD EPYC)."]}}